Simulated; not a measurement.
{"formula": "C8H12ClNO6", "space_group": "P-1", "property": "spin–orbit splittings at the band edges", "method": {"name": "r²SCAN with spin–orbit coupling", "program": "dft", "known_error": "In our tests on 11 semiconductors with no atom heavier than tellurium, r²SCAN's split-off energies were typically 5% under the measured ones (in Carrier and Wei, arXiv:cond-mat/0403409), while its gaps are usually too narrow, and its spin splittings have had only one test against measurement (Sakano et al., arXiv:1205.3005)."}, "notes": ["The bands, and so the gap, were made self-consistent with spin–orbit coupling, with no atom moved.", "The crystal has an inversion, which with time reversal keeps every level twofold, so no band's spins are split.", "Coordinates of k are in the reciprocal axes of the conventional cell.", "The remaining notes are on the crystal's structure and ground state.", "In a crystal of molecules, the gap in r²SCAN+rVV10 was typically 35 to 45% narrower than by G₀W₀ in our tests."], "structure": {"cell": {"a": 7.364, "b": 8.09, "c": 8.897, "alpha": 107.63, "beta": 94.64, "gamma": 103.4}, "sites": [["C", "2i", 0.0279, 0.199, 0.1879], ["C", "2i", 0.0544, 0.2311, 0.0461], ["C", "2i", 0.1697, 0.158, 0.2726], ["C", "2i", 0.2214, 0.2202, 0.9848], ["C", "2i", 0.2471, 0.2532, 0.8292], ["C", "2i", 0.2369, 0.4424, 0.8418], ["C", "2i", 0.3346, 0.143, 0.2111], ["C", "2i", 0.36, 0.1742, 0.0675], ["H", "2i", 0.0606, 0.7441, 0.0203], ["H", "2i", 0.1355, 0.1565, 0.7329], ["H", "2i", 0.0976, 0.459, 0.863], ["H", "2i", 0.1454, 0.8411, 0.6673], ["H", "2i", 0.1927, 0.3757, 0.5929], ["H", "2i", 0.2088, 0.0602, 0.4434], ["H", "2i", 0.2242, 0.594, 0.6926], ["H", "2i", 0.3426, 0.5444, 0.9382], ["H", "2i", 0.3825, 0.2336, 0.797], ["H", "2i", 0.4082, 0.5022, 0.6778], ["H", "2i", 0.4411, 0.1047, 0.2745], ["H", "2i", 0.4871, 0.1575, 0.0178], ["O", "2i", 0.1153, 0.5945, 0.4062], ["O", "2i", 0.1396, 0.7968, 0.7577], ["O", "2i", 0.1319, 0.1328, 0.4137], ["O", "2i", 0.2946, 0.8992, 0.5095], ["O", "2i", 0.2704, 0.7343, 0.2346], ["O", "2i", 0.4478, 0.6676, 0.4329], ["N", "2i", 0.2689, 0.4818, 0.691], ["Cl", "2i", 0.2814, 0.7218, 0.3929]], "relaxed_in": "r²SCAN+rVV10", "starting_structure": "a measured one from the Crystallography Open Database"}, "values": {"r²SCAN_gap_without_the_coupling_eV": 4.22, "r²SCAN_gap_with_the_coupling_eV": 4.22, "valence_top_at": "zone-boundary point k = (0.5, 0, −0.5)", "conduction_bottom_at": "near k = (0.38, 0.42, −0.34)", "valence_spin_splitting_meV": 0, "valence_spin_splitting_coefficient_α_eV_Å": 0, "conduction_spin_splitting_meV": 0, "conduction_spin_splitting_coefficient_α_eV_Å": 0}, "ground_state": {"method": "r²SCAN+rVV10", "program": "dft", "energy_above_hull_meV_per_atom": 452, "magnetic_order": "none"}, "notes_on_the_results": {"notes": ["Without the coupling, neither edge is a threefold level that lies clear of the other bands, so no split-off energy is given.", "The remaining notes are on the crystal's structure and ground state.", "Its volume ends 5% smaller than in the measured structure from which it began. The calculation leaves out thermal and zero-point expansion."]}, "run_times": {"this_property": ["r²SCAN single point, 2 runs (56 atoms): 4 s (3×3×3 k-mesh) and 36 s (96 k-points) on 16 vCPUs.", "r²SCAN single point with band energies, 2 runs (56 atoms, 3×3×3 k-mesh): 10 s (bands at 70 k-points) and 45 s (bands at 107 k-points) on 16 vCPUs.", "r²SCAN+SOC single point with band energies (56 atoms, 3×3×3 k-mesh, with a search for the band edges over many further k-points): 4.4 min on 16 vCPUs (Intel Xeon).", "Together these used 95 vCPU-minutes."]}}